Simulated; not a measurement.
{"formula": "CdMoTeO6", "space_group": "P-42_1m", "property": "Seebeck coefficient against doping and temperature", "of": {"carriers": "electrons"}, "method": {"name": "Boltzmann equation at a constant relaxation time, on r²SCAN's bands with spin–orbit coupling and without rVV10", "program": "The DFT code and BoltzTraP2 26.3.1", "known_error": "In our only tests with gaps over 1 eV in r²SCAN, on three oxides and TiCoSb, whose gaps reach 2.2 eV, it fell short of all 14 measured coefficients, typically by a third. Our checks add no k-points between the lines that a note describes, so a value can occasionally be off by several times what they show, above all where many bands cross near an edge, as in a supercell."}, "notes": ["Each mass is that of one parabolic band with as many electrons and the same conductivity or Seebeck coefficient.", "While one sign of carrier conducts, the coefficient depends on how the relaxation time changes with energy, and not on its length. The second set of values has scattering in proportion to the density of states, which in doped crystals missed measurements by more, nearly always falling short, and sometimes had the wrong sign.", "Doping only moves the Fermi level in the static crystal's bands, which is crude at 10²¹ per cm³. Phonon drag and polarons are left out, and whether the crystal can be so doped or so heated isn't calculated.", "The remaining notes are on the crystal's structure and ground state.", "In a wide-gap oxide of Ti, V, Nb, Ta, Mo or W, the gap in r²SCAN+rVV10 is typically 0 to 15% below the measured edge of absorption, by our tests."], "caution": "Some of these results are doubtful; see the notes after them.", "values": {"net_doping_per_cm3": [1e+18, 1e+19, 1e+20, 1e+21], "seebeck_coefficient_microvolt_per_K": {"300 K": [-700, -502, -306, -122], "600 K": [-768, -570, -372, -175], "900 K": [-799, -600, -402, -203]}, "seebeck_coefficient_with_scattering_by_density_of_states_microvolt_per_K": {"300 K": [-646, -449, -260, -106], "600 K": [-740, -541, -344, -156], "900 K": [-778, -580, -382, -186]}, "seebeck_coefficient_by_axis_microvolt_per_K": {"a": {"300 K": [-704, -505, -309, -123], "600 K": [-770, -571, -373, -176], "900 K": [-799, -601, -402, -203]}, "c": {"300 K": [-628, -430, -235, -72], "600 K": [-719, -521, -325, -146], "900 K": [-776, -578, -381, -194]}}, "conductivity_over_relaxation_time_1e18_per_ohm_m_s": {"300 K": [0.016, 0.16, 1.6, 16], "600 K": [0.016, 0.16, 1.6, 15], "900 K": [0.014, 0.14, 1.4, 14]}, "conductivity_over_relaxation_time_by_axis_1e18_per_ohm_m_s": {"a": {"300 K": [0.023, 0.23, 2.4, 24], "600 K": [0.023, 0.23, 2.3, 22], "900 K": [0.021, 0.21, 2.1, 20]}, "c": {"300 K": [0.0021, 0.02, 0.19, 1.1], "600 K": [0.0012, 0.012, 0.11, 0.89], "900 K": [0.0009, 0.009, 0.089, 0.78]}}, "fermi_level_above_the_conduction_band_bottom_eV": {"300 K": [-0.14, -0.08, -0.02, 0.07], "600 K": [-0.34, -0.22, -0.1, 0.04], "900 K": [-0.56, -0.38, -0.2, 0.0]}, "conductivity_mass_in_electron_masses": {"300 K": [1.7, 1.7, 1.7, 1.7], "600 K": [1.8, 1.8, 1.8, 1.9], "900 K": [2.0, 2.0, 2.0, 2.1]}, "seebeck_mass_in_electron_masses": {"300 K": [5.0, 5.0, 5.0, 4.6], "600 K": [4.2, 4.2, 4.2, 3.9], "900 K": [3.5, 3.5, 3.5, 3.3]}, "highest_power_factor_over_relaxation_time_1e10_W_per_m_K2_s": {"300 K": 25, "600 K": 47, "900 K": 56}, "doping_at_that_power_factor_per_cm3": {"300 K": 6e+20, "600 K": 1e+21, "900 K": 1e+21}, "seebeck_coefficient_at_that_power_factor_microvolt_per_K": {"300 K": -157, "600 K": -175, "900 K": -203}, "gap_of_these_bands_eV": 3.44}, "structure": {"cell": {"a": 5.261, "c": 8.991}, "sites": [["Cd", "2a", 0, 0, 0], ["Mo", "2c", 0, 0.5, 0.3155], ["Te", "2c", 0, 0.5, 0.7383], ["O", "4e", 0.1821, 0.6821, 0.4321], ["O", "4e", 0.2823, 0.7823, 0.7869], ["O", "4e", 0.306, 0.806, 0.1258]], "relaxed_in": "r²SCAN+rVV10", "starting_structure": "a measured one from the Crystallography Open Database"}, "ground_state": {"method": "r²SCAN+rVV10", "program": "dft", "energy_above_hull_meV_per_atom": 9, "magnetic_order": "none"}, "notes_on_the_results": {"notes": ["The bands have a gap of 3.44 eV, against a gap of 3.47 eV without spin–orbit coupling.", "Within 0.3 eV of their bottom, the conduction bands have minima at R (2 valleys) and at R (2 valleys, 0.03 eV higher). Valleys with a barrier of under 15 meV between them count as one. Where two bands cross, the interpolation can make the crossing look like a valley.", "The sums count the calculated bands' states within 1.2 eV of the band edges, with BoltzTraP2's limit on the Fermi function's argument (fd._FD_XMAX) set to 60. For the second set, our script finds the mean squared velocity at each energy in bins of 0.005 meV, on up to eight randomly shifted k-meshes.", "BoltzTraP2 interpolated the bands from 317 k-points that symmetry leaves distinct, and misses further points near the edges by about 2 meV. The crystal's lattice planes lie up to 9.0 Å apart, so each k-point near a band edge was put on a line of 12 across the zone, at right angles to those planes. As a check, the sums were repeated with lines of half as many, and with a Fourier series that is smoother from one line to the next, each time with other random shifts. That changes the given tables of Seebeck coefficients and conductivities by 4% or less, with a coefficient's size taken as at least 86 μV/K and at most 500.", "The values without an axis are for grains of all orientations side by side. It can conduct under 5% as well along c as it does at best, so the coefficient there is of little use.", "The highest power factor is sought among the dopings of 10¹⁷ to 10²¹ per cm³ that give the coefficient the carriers' own sign, and leave the Fermi level within 0.5 eV of the gap. At 600 and 900 K it is still rising at one of those limits."]}, "run_times": {"this_property": ["r²SCAN single point, 2 runs (18 atoms): 18 s (36 k-points) and 24 s (150 k-points) on 4 vCPUs (AMD EPYC).", "r²SCAN single point with band energies, 3 runs (18 atoms, 36 k-points): from 20 s (bands at 29 k-points) to 32 s (bands at 45 k-points) on 4 vCPUs (AMD EPYC), summing to 72 s.", "r²SCAN+SOC single point with band energies, 3 runs (18 atoms, 36 k-points): from 27 s (bands at 24 k-points) to 55 s (bands at 125 k-points) on 16 vCPUs, summing to 2.2 min.", "r²SCAN+SOC single point with band energies (18 atoms, 36 k-points, bands at 164 k-points): 2.1 min on 16 vCPUs (Intel Xeon).", "BoltzTraP2, band interpolation and Boltzmann transport, 3 runs (18 atoms, 36 bands): from 49 s to 63 s (both of those: 317 irreducible k-points) on 4 vCPUs (Intel Xeon), summing to 2.9 min.", "BoltzTraP2, band interpolation and search for valleys (18 atoms, 36 bands, 159 irreducible k-points): 3 s on 4 vCPUs (AMD EPYC).", "Together these used 89 vCPU-minutes."]}}